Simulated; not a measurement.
{"formula": "HfS2", "space_group": "P6_3/mmc", "property": "point defect", "of": {"defect": "interstitial H"}, "method": {"name": "HSE06 supercell at one k-point, with the atoms held where r²SCAN+rVV10 left them after a search in PBEsol, and corrected for its size", "program": "VASP 6.6.1, with our DFT code for the band gap and the permittivities, and pydefect 0.10.1 for the correction", "known_error": "Hydrogen's levels were 0.09 eV from measured ones on average in eight semiconductors."}, "notes": ["Charges from +1 to −1 were calculated, in a supercell of 54 atoms whose images lie 10.9 Å apart. There, at one mean-value k-point, away from Γ, VASP relaxed eleven defect structures with PBEsol, and then, with r²SCAN+rVV10, the best at each charge that the defect held. A relaxation stops, often at its first step in the second functional, once it is predicted to gain under 4 meV more in the first or 8 meV in the second, and that gain is counted. One that runs out of steps may have up to 50 meV left. The size correction (after Kumagai and Oba) uses a static permittivity of 4 to 32 by axis.", "Only the nearest neighbours are listed, so longer bonds may be left out.", "A shallow level's depth isn't the hybrid's own, since the model takes its mass and permittivity from the study in r²SCAN.", "The remaining notes are on the crystal's structure and ground state.", "The gap in r²SCAN+rVV10 is typically 20 to 30% too narrow, by our tests."], "caution": "Some of these results are doubtful; see the notes after them.", "structure": {"cell": {"a": 3.63, "c": 12.9}, "sites": [["Hf", "2a", 0, 0, 0], ["S", "4f", "1/3", "2/3", 0.1114]], "relaxed_in": "r²SCAN+rVV10", "starting_structure": "a calculated one from the Alexandria database"}, "values": {"host_band_gap_eV": 1.88, "stable_charges": [1, 0], "transition_levels": [{"charges": "+1/0", "above_valence_band_eV": 1.85, "below_conduction_band_eV": 0.03, "kind": "shallow donor"}]}, "ground_state": {"method": "r²SCAN+rVV10", "program": "our DFT code", "energy_above_hull_meV_per_atom": 26, "magnetic_order": "none"}, "notes_on_the_results": {"notes": ["VASP then ran HSE06 on three of the defect's structures and on the perfect cell, with the atoms held. Those are the states that were stable in r²SCAN or might become so, and the hybrid hasn't tested any other charge. The valence-band top is the perfect cell's highest level, moved by r²SCAN's step from its k-point to the true top, and the gap of 1.9 eV is HSE06's by our DFT code. These values leave out spin–orbit coupling, which narrows the ground state's gap by 0.03 eV.", "As the Fermi level rises through the gap, the defect's charge goes from +1 to 0. (+1/0) is shallow: no deeper state of its electron was found, and a hydrogen-like model with a calculated band mass of 0.52 free-electron masses binds it by roughly 0.026 eV. No negative state was found to be stable in the gap (though the crossing (+1/−1) lies only 0.05 eV inside the conduction band).", "Counting from the valence-band top, the study from r²SCAN+rVV10's energies, in the same gap, has (+1/0) shallow, about 0.026 eV from the conduction-band bottom by a hydrogen-like model; (0/−1) at 1.87 eV.", "At a charge of +1, it has 1 S at 1.42 Å.", "In HSE06 some of the charge is in a band at a charge of 0, so that state is left out.", "These further numbers aren't settled. A state at a charge of 0 isn't counted, since some of the charge is in a band. If it is counted, then by HSE06's own states, at +1, 0 and −1, (+1/0) lies 0.07 eV inside the conduction band. The energy of so spread an electron depends on the cell. At its one k-point, the perfect crystal's lowest empty level lies 0.27 eV above the conduction-band bottom, and the electron gains up to 0.10 eV by exchange with itself.", "The remaining notes are on the crystal's structure and ground state.", "The crystal lies 26 meV per atom above another structure of this formula, in space group P-3m1."]}, "run_times": {"this_property": ["Our DFT code, r²SCAN single point, 2 runs (6 atoms): 3 s (98 k-points) and 3 s (300 k-points) on 4 vCPUs (AMD EPYC).", "Our DFT code, r²SCAN single point with band energies, 3 runs (6 atoms): from 4 s (98 k-points, bands at 35 k-points) to 8 s (192 k-points, bands at 4 k-points) on 4 vCPUs (AMD EPYC), summing to 17 s.", "Our DFT code, HSE06 single point with band energies (6 atoms, 192 k-points, bands at 1 k-point): 39 s on 16 vCPUs (AMD EPYC).", "Our DFT code, r²SCAN DFPT Γ-point phonons, permittivity and Born charges with their ground state (6 atoms, 192 k-points, 576-point k-mesh for the density and further k-points of its own for the field's response): 39 s on 16 vCPUs (AMD EPYC).", "pydefect, finite-size charge corrections, 14 runs: 2 to 3 s each on 4 vCPUs, summing to 37 s.", "Its runs, timed or not, include those on the perfect crystal, and the semilocal search for the defect's structures."]}}